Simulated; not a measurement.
{"formula": "K2Li2PuO4", "space_group": "C2/m", "property": "relaxed structure and formation energy", "method": {"name": "r²SCAN+U (U = 1 eV on Pu)", "program": "dft", "known_error": "On 18 oxides and halides of Np and Pu in our tests, each left out of the fit of its elements' energies, it missed measured formation enthalpies by 0.04 eV per atom on average, but, partly against estimated enthalpies, it put some halides 0.05 to 0.27 too low."}, "notes": ["A learned potential took the relaxation's first steps, and DFT finished it. No distortion of lower symmetry was looked for, except any that an order of spins or orbitals brings, so the crystal may be unstable against one.", "The values with spin–orbit coupling rest on a further run, with no atom moved and the spins started along c. All the others leave it out.", "The hull is built from a list of measured and predicted phases of these elements, in the same method. Most of those were relaxed by a learned potential and then loosely by DFT, which in a few left the potential's cell as it was.", "The energies of the metals with a U, and of O₂, F₂ and Cl₂, each have a shift that is fitted to measured formation enthalpies.", "The density takes Pu's mass number as 244.", "A label such as O1 counts that element's sites, in the structure's order.", "The formation energy is relative to bcc K, bcc Li, Pu's fitted energy and O₂'s fitted energy.", "Our list of phases has no other structure of this formula, so none was compared.", "The moments on plutonium are the spins alone, without the orbital moment, which opposes the spin and is usually as large or larger. The real moments on plutonium, and their order, may be quite different, or they may vanish.", "Plutonium has no stable isotope, so this crystal is radioactive.", "Its gap is called direct or indirect in the zone of the magnetic cell, which is twice as large as the crystal's primitive cell and folds its bands.", "The formation energy isn't corrected for spin–orbit coupling.", "In our tests on NpO₂ and PuO₂, the gap in r²SCAN+U was 0.9 to 1.4 eV too narrow (against the measured gaps in McCleskey et al., J. Appl. Phys. 113, 013515, 2013).", "With spin–orbit coupling a gap in r²SCAN+U is usually too narrow, so it needn't be nearer the real one than the gap without.", "r²SCAN+U can choose the wrong magnetic order, or give one to a crystal that really has none."], "caution": "Some of these results are doubtful; see the notes after them.", "structure": {"cell": {"a": 12.354, "b": 3.477, "c": 6.414, "beta": 111.87}, "sites": [["K", "4i", 0.1398, 0, 0.5677], ["Li", "4i", 0.317, 0, 0.019], ["Pu", "2a", 0, 0, 0], ["O", "4i", 0.1932, 0, 0.1367], ["O", "4i", 0.4821, 0, 0.2144]], "relaxed_in": "r²SCAN+U (U = 1 eV on Pu)", "before_relaxation": {"source": "a calculated one from the Alexandria database", "space_group": "C2/m", "cell": {"a": 12.463, "b": 3.497, "c": 6.484, "beta": 111.77}, "sites": [["K", "4i", 0.1404, 0, 0.5662], ["Li", "4i", 0.3175, 0, 0.0167], ["Pu", "2a", 0, 0, 0], ["O", "4i", 0.1921, 0, 0.1377], ["O", "4i", 0.4835, 0, 0.2112]]}}, "values": {"formation_energy_eV_per_atom": -2.389, "energy_above_hull_meV_per_atom": 18, "band_gap_eV": 2.17, "gap_is_direct": false, "least_direct_gap_eV": 2.2, "density_g_per_cm3": 5.2, "volume_Å3_per_atom": 14.2, "magnetic_order": "antiferromagnetic", "kind_of_order_is_decided_in_this_method": true, "net_moment_μB_per_formula_unit": 0.0, "band_gap_with_spin_orbit_eV": 1.84, "dimensions_of_bonding": 3, "is_polar": false, "nearest_neighbours_Å": {"Li–O": 1.94, "Pu–O": 2.22, "K–O": 2.82}, "neighbours": {"K": "7 O at 2.82 to 3.07 Å and 3 Li (1 at 2.91 and 2 at 3.05 Å) [1 more O at 3.46 Å]", "Li": "4 O (1 at 1.94, 1 at 1.96 and 2 at 1.99 Å) [LiO₄ tetrahedron, angles 100 to 122°]", "Pu": "6 O (2 at 2.22 and 4 at 2.28 Å) [PuO₆ octahedron, angles 80 to 100°]", "O1": "3 Li (1 at 1.94 and 2 at 1.99 Å), 1 Pu at 2.22 Å and 3 K (2 at 2.82 and 1 at 3.07 Å)", "O2": "1 Li at 1.96 Å, 2 Pu at 2.28 Å and 4 K (2 at 2.94 and 2 at 2.97 Å)"}, "shortest_distances_of_other_pairs_Å": {"Li–Li": 2.35, "Li–Pu": 2.89, "K–K": 3.23, "K–Pu": 3.4, "Pu–Pu": 3.48}, "lowest_mixture_of_other_formulas": [{"formula": "K2PuO3", "space_group": "C2/c", "share_of_atoms": 0.667, "formation_energy_eV_per_atom": -2.594, "structure_is_by_analogy": true}, {"formula": "Li2O", "space_group": "Fm-3m", "share_of_atoms": 0.333, "formation_energy_eV_per_atom": -2.031, "structure_is_from": "the Materials Project"}], "energy_above_that_mixture_meV_per_atom": 18}, "notes_on_the_results": {"notes": ["Through its 4 O, Li shares edges with 2 Li and 2 Pu, and corners with 2 Li (Li–O–Li 122°) and 1 Pu. Through its 6 O, Pu shares edges with 4 Li and 2 Pu, and corners with 2 Li. That count leaves out K.", "Occupations of the f shells' natural orbitals, out of 1 for each spin, with U = 1 eV on Pu: Pu, majority 0.99 × 3, 0.98, 0.19, 0.15, 0.14 and minority 0.14, 0.11, 0.10, 0.05, 0.04 × 2, 0.00. These 5f orbitals are found without spin–orbit coupling, which would mix them, so the real states are combinations of them.", "The electrons with a U may settle in several states, and this is the lowest that a search found in this cell."]}, "run_times": {"relaxation_and_ground_state": ["The learned potential PET-OMat, first guess at the structure, which DFT may not use (9 atoms): 8 s on 4 vCPUs (AMD EPYC).", "r²SCAN+U single point, 14 runs (spin-polarised): from 19 s (9 atoms, 60 k-points, light settings) to 50 s (9 atoms, 80 k-points) on 4 vCPUs (Intel Xeon), summing to 7.0 min.", "r²SCAN+U single point, 5 runs (spin-polarised): from 10 s (18 atoms, 36 k-points, light settings) to 80 s (18 atoms, 192 k-points) on 16 vCPUs (Intel Xeon), summing to 3.0 min.", "r²SCAN+U search for the lowest filling of the orbitals, 2 runs (spin-polarised, light settings): 26 s (18 atoms, 12 k-points) and 47 s (9 atoms, 30 k-points) on 4 vCPUs (Intel Xeon).", "r²SCAN+U relaxation, 2 runs (spin-polarised): 29 s (9 atoms, 80 k-points, 7 steps) and 4.3 min (18 atoms, 192 k-points, 5 steps) on 16 vCPUs.", "r²SCAN+U single point with band energies, 3 runs (18 atoms, spin-polarised): from 19 s (3×3×3 k-mesh, bands at 13 k-points) to 1.7 min (192 k-points, bands at 142 k-points) on 16 vCPUs, summing to 3.1 min.", "r²SCAN+U+SOC single point with band energies, 2 runs (18 atoms, 3×3×3 k-mesh): 1.8 min (bands at 13 k-points) and 13 min (with a search for the band edges over many further k-points) on 16 vCPUs (Intel Xeon).", "Together these used 7.5 vCPU-hours."]}}